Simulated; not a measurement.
{"formula": "CaAl2Sb2O7", "space_group": "R32", "property": "Seebeck coefficient against doping and temperature", "of": {"carriers": "electrons"}, "method": {"name": "Boltzmann equation at a constant relaxation time, on r²SCAN's bands with spin–orbit coupling", "program": "The DFT code and BoltzTraP2 26.3.1", "known_error": "In our only tests with gaps over 1 eV in r²SCAN, on three oxides and TiCoSb, whose gaps reach 2.2 eV, it fell short of all 14 measured coefficients, typically by a third."}, "notes": ["BoltzTraP2 interpolated the bands from 169 k-points that symmetry leaves distinct, and misses further points near the edges by about 1 meV.", "Each mass is that of one parabolic band with as many electrons and the same conductivity or Seebeck coefficient.", "While one sign of carrier conducts, the coefficient depends on how the relaxation time changes with energy, and not on its length. The second set of values has scattering in proportion to the density of states, which in doped crystals missed measurements by more, nearly always falling short, and sometimes had the wrong sign.", "The highest power factor is sought among the dopings of 10¹⁷ to 10²¹ per cm³ that give the coefficient the carriers' own sign, and leave the Fermi level within 0.5 eV of the gap.", "Doping only moves the Fermi level in the static crystal's bands, which is crude at 10²¹ per cm³. Phonon drag and polarons are left out, and whether the crystal can be so doped or so heated isn't calculated.", "The remaining notes are on the crystal's structure and ground state.", "The gap in r²SCAN is typically 20 to 30% too narrow, by our tests."], "caution": "Some of these results are doubtful; see the notes after them.", "structure": {"cell": {"a": 5.271, "c": 22.7}, "sites": [["Ca", "3a", 0, 0, 0], ["Al", "6c", 0, 0, 0.4239], ["Sb", "6c", 0, 0, 0.2221], ["O", "3b", 0, 0, 0.5], ["O", "18f", -0.0004, 0.6311, 0.0654]], "relaxed_in": "r²SCAN", "starting_structure": "a calculated one, made by putting other elements into a structure from the Materials Project or the Crystallography Open Database and relaxing it with the learned potential PET-OMat"}, "values": {"net_doping_per_cm3": [1e+18, 1e+19, 1e+20, 1e+21], "seebeck_coefficient_microvolt_per_K": {"300 K": [-611, -413, -215, -46], "600 K": [-671, -472, -274, -87], "900 K": [-706, -508, -309, -116]}, "seebeck_coefficient_with_scattering_by_density_of_states_microvolt_per_K": {"300 K": [-603, -405, -209, -40], "600 K": [-663, -464, -266, -77], "900 K": [-694, -496, -298, -101]}, "seebeck_coefficient_by_axis_microvolt_per_K": {"a": {"300 K": [-611, -413, -215, -46], "600 K": [-671, -472, -274, -87], "900 K": [-706, -507, -309, -116]}, "c": {"300 K": [-615, -417, -220, -56], "600 K": [-685, -488, -290, -114], "900 K": [-752, -554, -358, -192]}}, "conductivity_over_relaxation_time_1e18_per_ohm_m_s": {"300 K": [0.032, 0.32, 3.2, 29], "600 K": [0.031, 0.31, 3.0, 28], "900 K": [0.029, 0.29, 2.9, 27]}, "conductivity_over_relaxation_time_by_axis_1e18_per_ohm_m_s": {"a": {"300 K": [0.048, 0.47, 4.7, 43], "600 K": [0.046, 0.46, 4.5, 42], "900 K": [0.044, 0.44, 4.3, 40]}, "c": {"300 K": [0.00035, 0.0035, 0.035, 0.37], "600 K": [0.00036, 0.0036, 0.036, 0.38], "900 K": [0.00039, 0.0039, 0.039, 0.44]}}, "fermi_level_above_the_conduction_band_bottom_eV": {"300 K": [-0.13, -0.07, 0.0, 0.15], "600 K": [-0.3, -0.18, -0.05, 0.15], "900 K": [-0.48, -0.3, -0.12, 0.13]}, "conductivity_mass_in_electron_masses": {"300 K": [0.89, 0.89, 0.89, 0.97], "600 K": [0.92, 0.92, 0.93, 1.0], "900 K": [0.96, 0.96, 0.97, 1.0]}, "seebeck_mass_in_electron_masses": {"300 K": [2.5, 2.5, 2.4, 1.5], "600 K": [2.0, 2.0, 1.9, 1.5], "900 K": [1.7, 1.7, 1.7, 1.4]}, "highest_power_factor_over_relaxation_time_1e10_W_per_m_K2_s": {"300 K": 15, "600 K": 29, "900 K": 42}, "doping_at_that_power_factor_per_cm3": {"300 K": 2e+20, "600 K": 3e+20, "900 K": 5e+20}, "seebeck_coefficient_at_that_power_factor_microvolt_per_K": {"300 K": -170, "600 K": -170, "900 K": -172}, "gap_of_these_bands_eV": 3.66}, "ground_state": {"method": "r²SCAN", "program": "dft", "energy_above_hull_meV_per_atom": 54, "magnetic_order": "none"}, "notes_on_the_results": {"notes": ["The bands have a gap of 3.66 eV, against a gap of 3.67 eV without spin–orbit coupling.", "Within 0.3 eV of their bottom, the conduction bands have minima at a point near k = (0.33, 0.35, 0.2) (2 valleys). Here k is in the reciprocal axes of the conventional cell. Valleys with a barrier of under 15 meV between them count as one.", "The values without an axis are for grains of all orientations side by side. It can conduct under 5% as well along c as it does at best, so the coefficient there is of little use."]}, "run_times": {"this_property": ["r²SCAN+SOC single point with band energies, 3 runs (12 atoms, 49 k-points): from 21 s (bands at 28 k-points) to 38 s (bands at 68 k-points) on 16 vCPUs (Intel Xeon), summing to 93 s.", "BoltzTraP2, band interpolation and Boltzmann transport (12 atoms, 12 bands, 169 irreducible k-points): 8 s on 4 vCPUs (AMD EPYC).", "BoltzTraP2, band interpolation and search for valleys (12 atoms, 12 bands, 169 irreducible k-points): 3 s on 4 vCPUs (AMD EPYC).", "Together these used 26 vCPU-minutes."]}}